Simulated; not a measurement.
{"formula": "BaCuP2O7", "space_group": "P-1", "property": "magnetic ground state among collinear orders", "method": {"name": "r²SCAN", "program": "dft", "known_error": "On insulators without a U in our tests, it told rightly whether a magnet has a net moment or is an antiferromagnet in 124 of 135, missed measured ordered moments by 0.4 μB on average, and gave an order to 9 of 22 that really have none. Its competing phases and elements may have used any of our builds. Put on one zero, their energies agreed within 0.13 meV per atom in nine of ten, but about one magnetic run in fifty ended in another state."}, "notes": ["The moments are spins alone, and a site's is that within a sphere whose radius is about 0.4 of its atom's shortest bond.", "A label such as O1 counts that element's sites, in the structure's order."], "caution": "Some of these results are doubtful; see the notes after them.", "values": {"magnetic_order": "antiferromagnetic", "kind_of_order_is_decided_in_this_method": true, "net_moment_μB_per_formula_unit": 0.0, "site_moments_μB": {"Cu": [0.72, -0.72], "O1": [0.05, -0.05], "O2": [0.05, -0.05], "O6": [0.04, -0.04], "O7": [0.05, -0.05]}, "list_of_orders": [{"order": "the ground state's order (spins opposed in none of the Cu–Cu pairs at 3.34 Å, all at 4.54 Å, all at 5.68 Å and none at 6.18 Å)", "energy_meV_per_magnetic_atom": -12.7}, {"order": "spins opposed in none of the Cu–Cu pairs at 3.34 Å, all at 4.54 Å, none at 5.68 Å and none at 6.18 Å", "energy_meV_per_magnetic_atom": -12.7}, {"order": "spins opposed in none of the Cu–Cu pairs at 3.34 Å, all at 4.54 Å, all at 5.68 Å and all at 6.18 Å", "energy_meV_per_magnetic_atom": -12.6}, {"order": "spins opposed in none of the Cu–Cu pairs at 3.34 Å, all at 4.54 Å, none at 5.68 Å and all at 6.18 Å", "energy_meV_per_magnetic_atom": -12.6}, {"order": "spins opposed in all of the Cu–Cu pairs at 3.34 Å, none at 4.54 Å, all at 5.68 Å and none at 6.18 Å", "energy_meV_per_magnetic_atom": -12.3}, {"order": "parallel spins", "energy_meV_per_magnetic_atom": 0}]}, "structure": {"cell": {"a": 5.225, "b": 7.424, "c": 7.598, "alpha": 76.93, "beta": 91.38, "gamma": 84.25}, "sites": [["Ba", "2i", 0.3056, 0.2764, 0.0732], ["Cu", "2i", 0.3197, 0.1442, 0.5982], ["P", "2i", 0.2115, 0.6885, 0.5981], ["P", "2i", 0.1894, 0.7661, 0.217], ["O", "2i", -0.0719, 0.8811, 0.2111], ["O", "2i", -0.0632, 0.781, 0.6012], ["O", "2i", 0.2818, 0.5234, 0.75], ["O", "2i", 0.2261, 0.6205, 0.4103], ["O", "2i", 0.2015, 0.6563, 0.0726], ["O", "2i", 0.4128, 0.888, 0.2051], ["O", "2i", 0.4091, 0.8325, 0.5837]], "relaxed_in": "r²SCAN", "starting_structure": "a calculated one from the Open Quantum Materials Database"}, "ground_state": {"method": "r²SCAN", "program": "dft", "energy_above_hull_meV_per_atom": 0}, "notes_on_the_results": {"notes": ["By their coarse meshes of k-points, the list's energies can be several meV off.", "The crystal's relaxation moved far from the starting structure.", "Spins are parallel out to 3.34 Å, and opposed in all of the Cu–Cu pairs at 4.54 Å and in all at 5.23 Å. The spins form alternating (110) layers, 4.4 Å apart.", "This is the lowest state found from 17 collinear starts. The list's distances and energies, per Cu, are from rougher runs with fewer k-points, on the structure relaxed from parallel spins. With the full k-points, and relaxed only where that promised a gain, this state lies 12.7 meV per Cu below parallel spins. Relaxing this order promised next to no gain, so its structure is the one to which the parallel start relaxed. The list leaves out further states, from −12.3 up.", "Without a U, the gap in r²SCAN of a compound with moments on an open d shell can be several times too narrow."]}}